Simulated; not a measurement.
{"formula": "NaZn4As3", "space_group": "R-3m", "property": "lattice thermal conductivity", "of": {"temperature_K": 300}, "method": {"name": "harmonic phonons by finite displacements in r²SCAN", "program": "Our DFT code for the forces and phonopy 4.13 for the interpolation, with our own scripts for the force constants and sums", "known_error": "In our tests of r²SCAN, 11 of 136 crystals with a measured structure had an imaginary mode, and in 7 crystals whose lowest mode was at 20i to 73i cm⁻¹, VASP's lay within 9 cm⁻¹ of it."}, "notes": ["Wavevectors q are in the reciprocal axes of the conventional cell."], "caution": "Some of these results are doubtful; see the notes after them.", "values": {"conductivity_W_per_m_K": null}, "structure": {"cell": {"a": 4.134, "c": 32.785}, "sites": [["Na", "3a", 0, 0, 0], ["Zn", "6c", 0, 0, 0.1992], ["Zn", "6c", 0, 0, 0.4084], ["As", "3b", 0, 0, 0.5], ["As", "6c", 0, 0, 0.2737]], "relaxed_in": "r²SCAN", "starting_structure": "a measured one from the Crystallography Open Database"}, "ground_state": {"method": "r²SCAN", "program": "our DFT code", "energy_above_hull_meV_per_atom": 0, "magnetic_order": "none"}, "notes_on_the_results": {"notes": ["No conductivity was calculated, since the Boltzmann equation needs every phonon to be real.", "There are imaginary modes at 2 of the 4 wavevectors that were calculated. The lowest calculated mode is 28i cm⁻¹ at q = (1/2, 0, 1/2). It has 78% of its kinetic energy on Zn and 22% on As. Zn moves furthest. So the crystal would distort at 0 K, unless zero-point motion prevents it. Heat can make such a structure stable, which harmonic phonons can't show.", "The remaining notes are on the crystal's structure and ground state.", "In r²SCAN, a gap as narrow as this crystal's is often half the real one, or less."]}, "run_times": {"this_property": ["Our DFT code, r²SCAN single point (8 atoms, 400 k-points): 10 s on 4 vCPUs (AMD EPYC).", "Our DFT code, r²SCAN single point, 33 runs: from 14 s (8 atoms, 400 k-points) to 37 s (16 atoms, 200 k-points) on 16 vCPUs (AMD EPYC), summing to 14 min.", "Our DFT code, r²SCAN DFPT permittivity and Born charges with their ground state (8 atoms, 338 k-points, further k-points of its own for the field's response): 75 s on 16 vCPUs (AMD EPYC).", "phonopy, phonon spectrum and thermal properties from given force constants (8 atoms): 3 s on 4 vCPUs (AMD EPYC).", "phonopy, phonon density of states from given force constants (8 atoms): 2 s on 4 vCPUs (AMD EPYC).", "Together these used 4.0 vCPU-hours."]}}